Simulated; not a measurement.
{"formula": "BiIn2S4", "space_group": "P4/nnc", "property": "refractive index and optical absorption", "method": {"name": "r²SCAN with spin–orbit coupling, by independent particles, with the shift that would give HSE06's gap without the coupling, and without excitons, local fields or phonons", "program": "dft", "known_error": "In our tests it missed 15 measured gaps of compounds of Tl, Pb or Bi by 0.4 eV on average, mostly too low, and eight refractive indices were 4% too high."}, "notes": ["Each transition is smeared by 0.1 eV, which limits how well an onset is placed.", "The remaining notes are on the crystal's structure and ground state.", "Without spin–orbit coupling, the gap in r²SCAN+rVV10 of a compound of Pb, Bi or Po can be far wider than the real one, as it is in PbTe and Bi₂Te₃.", "With spin–orbit coupling a gap in r²SCAN+rVV10 is usually too narrow, so it needn't be nearer the real one than the gap without."], "values": {"refractive_index_at_long_wavelengths": 2.66, "electronic_permittivity": 7.06, "refractive_index_at_589_nm": 3.04, "refractive_index_at_589_nm_by_polarisation": {"across c": 3.01, "along c": 3.11}, "birefringence_at_long_wavelengths": 0.003, "birefringence_at_589_nm": 0.1, "abbe_number": null, "onset_of_direct_absorption_at_1_per_μm_eV": 2.42, "onset_above_band_gap_eV": 0.25, "onset_of_direct_absorption_at_10_per_μm_eV": 2.44, "direct_absorption_at_589_nm_per_μm": 0, "efficiency_of_an_ideal_solar_cell_0.5_μm_thick_by_direct_absorption_percent": 12.4}, "structure": {"origin_choice": 2, "cell": {"a": 7.565, "c": 13.199}, "sites": [["Bi", "4e", 0.25, 0.25, 0.1284], ["In", "4c", 0.25, 0.75, 0.75], ["In", "4d", 0.25, 0.75, 0], ["S", "16k", 0.0797, 0.5724, 0.6256]], "relaxed_in": "r²SCAN+rVV10", "starting_structure": "a guess, made by putting other elements into another crystal's structure, and relaxing or resizing it with learned potentials"}, "ground_state": {"method": "r²SCAN+rVV10", "program": "dft", "energy_above_hull_meV_per_atom": 41, "magnetic_order": "none"}, "notes_on_the_results": {"notes": ["Every transition is moved up by 0.44 eV, which without the coupling would make the least direct gap 2.95 eV, as in HSE06. The coupling narrows r²SCAN's least direct gap by 0.53 eV, to 1.98 eV, which the shift makes 2.42 eV. It narrows r²SCAN's band gap by 0.53 eV, and the same change turns the 2.70 eV in HSE06 into 2.17 eV.", "Up to 9 eV, the mean ε₂, smoothed, has peaks of 4.2 at 2.6 eV, 6.0 at 3.4 eV, 11 at 5.4 eV and 6.8 at 7.3 eV.", "The mean index rises by 0.3287 from 656 to 486 nm, for an Abbe number of 6.2, which doesn't count, since the crystal absorbs at or near those wavelengths.", "Sunlight (AM1.5G) offers 11.2 mA/cm² above the band gap of 2.17 eV, of which a film 500 nm thick on a mirror, with no reflection at its front, absorbs 7.3 by direct transitions. With only the radiative loss of a perfect absorber with that gap, a film's efficiency would be 12.4%.", "Without the coupling, by the same functional and shift, absorption would reach 1 per μm at 2.95 eV, which is 0.25 eV above its band gap of 2.70 eV; the index at 589 nm would be 2.85; the Abbe number would be 7.9; a film's efficiency would be 4.7%."]}, "run_times": {"this_property": ["r²SCAN single point (28 atoms, 18 k-points): 15 s on 4 vCPUs (AMD EPYC).", "r²SCAN single point (28 atoms, 75 k-points): 12 s on 16 vCPUs (AMD EPYC).", "r²SCAN single point with band energies, 3 runs (28 atoms, 18 k-points): from 10 s to 13 s (both of those: bands at 17 k-points) on 16 vCPUs (AMD EPYC), summing to 34 s.", "HSE06 single point with band energies (28 atoms, 18 k-points, bands at 2 k-points): 35 s on 32 vCPUs (AMD EPYC).", "r²SCAN+SOC single point with band energies (28 atoms, 18 k-points, with a search for the band edges over many further k-points): 46 s on 16 vCPUs (AMD EPYC).", "r²SCAN+SOC single point with independent-particle optics (28 atoms, 32 k-points, 864-point k-mesh for the optics, 270 empty bands): 1.8 h on 32 vCPUs (AMD EPYC).", "r²SCAN single point with independent-particle optics, 2 runs (28 atoms, 135 empty bands): 5.5 min (32 k-points, 864-point k-mesh for the optics) and 6.5 min (36 k-points) on 16 vCPUs (AMD EPYC).", "Together these used 62 vCPU-hours."]}}